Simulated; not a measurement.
{"formula": "La2ScAu2", "space_group": "P4/mbm", "property": "plasma frequency and Fermi velocity", "method": {"name": "r²SCAN", "program": "The DFT code and BoltzTraP2 26.3.1", "known_error": "In our tests on 28 metals, its plasma frequencies missed the measured ones by 13% in the median and were mostly too high, most of all in the magnets Fe and FeSn, at 1.7 and 2.6 times the measured."}, "notes": ["BoltzTraP2 interpolated the bands from 1290 irreducible k-points. The sums over the Fermi surface are at 300 K, without spin–orbit coupling. The plasma frequency is Drude's, unscreened. All electrons are taken to have one mean free path λ, which isn't calculated. Correlations that make electrons heavier are left out.", "These are the figures of the magnetic order that is given, and can change much with that order."], "caution": "The crystal's structure or ground state is in some doubt; see the notes after the results.", "structure": {"cell": {"a": 8.193, "c": 4.021}, "sites": [["La", "4g", 0.1704, 0.6704, 0], ["Sc", "2b", 0, 0, 0.5], ["Au", "4h", 0.3675, 0.8675, 0.5]], "relaxed_in": "r²SCAN", "starting_structure": "a calculated one from the Alexandria database"}, "values": {"plasma_frequency_eV": 2.75, "rms_fermi_velocity_1e5_m_per_s": 2.58, "resistivity_times_mean_free_path_1e-16_ohm_m2": 18.3, "lowest_plasma_frequency_eV": 2.65, "highest_plasma_frequency_eV": 2.93, "resistivity_times_mean_free_path_along_best_axis_1e-16_ohm_m2": 15.2, "resistivity_times_mean_free_path_along_worst_axis_1e-16_ohm_m2": 20.4, "spin_polarisation_of_current_percent": 2}, "ground_state": {"method": "r²SCAN", "program": "dft", "energy_above_hull_meV_per_atom": 89, "magnetic_order": "ferromagnetic", "kind_of_order_is_decided_in_this_method": false}, "notes_on_the_results": {"notes": ["The plasma frequency is 2.65 eV in the ab plane and 2.93 along c, with a root mean square of 2.75.", "The resistivity times λ is 20.4 × 10⁻¹⁶ Ω m² in the ab plane and 15.2 along c, with a harmonic mean of 18.3.", "The mean plasma frequency is 1.96 eV for the majority spin and 1.92 eV for the minority spin, which add in squares. In these sums the two spins have 0.55 and 0.62 states per eV and atom, with root-mean-square velocities of 2.67 and 2.49 × 10⁵ m/s. With one relaxation time, the current's spin polarisation is 2%, in favour of the majority spin.", "The remaining notes are on the crystal's structure and ground state.", "DFT often gives a metal weak moments that the real one lacks, so this one's may not be real."]}, "run_times": {"this_property": ["r²SCAN single point with band energies, 11 runs (10 atoms, 350 k-points, spin-polarised): from 20 s (bands at 42 k-points) to 58 s (bands at 520 k-points) on 16 vCPUs (AMD EPYC), summing to 7.2 min.", "BoltzTraP2, band interpolation and Boltzmann transport, 5 runs (10 atoms, 20 bands): from 5 s (42 irreducible k-points) to 15 s (1,290 irreducible k-points) on 4 vCPUs (Intel Xeon), summing to 37 s.", "Together these used 2.0 vCPU-hours."]}}